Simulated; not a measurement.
{"formula": "ZnInGaO4", "crystal": "ordered InGaZnO4", "space_group": "R3m", "property": "how much a point defect lowers the lattice thermal conductivity", "of": {"defect": "B on Ga's site", "site": "3a (0, 0, 0.4313)", "charge": 2, "unpaired_electrons": 0, "guest's_distance_from_that_site_in_r²SCAN_Å": 0.51, "masses_amu": {"B": 10.8, "Ga": 69.7}, "1e20_per_cm3_as_percent_of_the_atoms": 0.12}, "series": ["Defects on Ga's site in ordered InGaZnO4, at a charge of +2, as scatterers of heat", "B on Ga's site in ordered InGaZnO4, at each charge, as a scatterer of heat", "B on Ga's site in different crystals, at a charge of +2, as a scatterer of heat"], "method": {"programs": "VASP 6.6.1 for the forces, phono3py 4.13 for three-phonon scattering and the Boltzmann equation, FourPhonon 1.3 for four-phonon scattering, and our own scripts for the sum over the three lowest branches, isotope scattering (by Tamura's formula), relaxations, force constants and T-matrix", "steps": ["The defect's spin and starting structure were taken from a separate search of ours in VASP, among several structures.", "It was relaxed in r²SCAN in supercells of 63 and 175 sites, and from r²SCAN's structure in HSE06 and in PBEsol in 63, each at that method's own lattice constants, in a uniform background charge. Its distances and stretching constants are given for the large supercell in r²SCAN, and for the small one in the other two.", "In each of those, force constants were calculated for the guest and its first neighbours, and for any far-moved or spin-bearing atoms and their neighbours, by moves of ±0.02 Å, with symmetry used for equivalent atoms. In r²SCAN's small supercell that was done for the nearest 17 atoms, out to about the second neighbours, and every method takes the outer ones' part from there. In r²SCAN's large supercell it was also done for 4 atoms at the ends of the bonds beyond those that the strain weakens most, and every method takes their part from there. HSE06 and PBEsol take the change from the small supercell to the large one from r²SCAN. Further out, to about 9 Å, the change in the force constants comes from the defect's strain and the pure crystal's third-order constants.", "Each phonon's rate of scattering is the T-matrix's, which holds to all orders for one defect in an endless crystal (after Mingo and others, 2010). It's averaged over the defect's orientations, multiplied by the concentration, and added to the phonon's other rates. A rate that is given for a frequency is a weighted mean over the phonons within about 12% of it, each scaled to it as the fourth power (or within about 20% and as the square, for the pure crystal's). So near a sharp resonance it can be far from the rate at that very frequency. Mass and bonds interfere, so their separate parts don't add up to the whole. A resonance here is a frequency at which one scattering channel's phase shift rises through an odd multiple of π/2, where that channel scatters as strongly as it can. It may be sharp or very broad, and is counted only if the shift goes on by at least 0.1π before it falls back. The shifts are found with the crystal's spectrum smoothed over about 0.2% of its highest frequency, so a resonance that needs a sharper feature of that spectrum, such as a flat band's edge, isn't counted. In 200 tests on coarser grids of frequencies and wavevectors, 96% gave the same result within 3%. In the others the lowest resonance moved by up to 60%, or was found on only one grid.", "The pure crystal was relaxed in each method, at 0 K and with no thermal expansion. HSE06's was relaxed in r²SCAN with the hybrid's change in the forces and stress added, as found in a supercell of 63 atoms.", "Its harmonic force constants come from moving each atom by ±0.02 Å, in r²SCAN in a supercell of 224 atoms. HSE06's and PBEsol's are those, plus the method's own difference from r²SCAN in 63 atoms. Each supercell has one k-point, away from Γ, and a cutoff of 420 eV. The dipoles' long-range part has VASP's Born charges in PBEsol, and the electronic permittivity in r²SCAN from our DFT code. It's multiplied by 1.07 in HSE06 and 0.89 in PBEsol, as fitted to their distant force constants.", "Its third- and fourth-order constants were fitted to the forces in small, randomly shaken supercells, in r²SCAN and in PBEsol. HSE06 has no fit of its own. It takes r²SCAN's, with the third order multiplied by 0.97, the ratio of the two methods' cubic forces in one shaken supercell.", "The conductivity is the lattice's alone, with three-phonon, four-phonon and natural isotope scattering, and is a mean over directions unless one is named. Relaxation times were summed over a mesh of 4,761 wavevectors, except in the three lowest branches, which our own script summed over 6,000 distinct ones that crowd towards Γ. There the three- and four-phonon rates are interpolated, with the three-phonon ones near Γ calculated on meshes two and four times as fine. For longer waves than were calculated, both are taken to fall as the square of the frequency. What the full solution of the Boltzmann equation adds to the relaxation times' result was taken from a mesh of 729 wavevectors, and the tunnelling between branches was added."], "known_error": "This method missed our pass mark against measurements at 300 K. For 11 impurities that give few free carriers, r²SCAN's added thermal resistivity is typically off by a factor of 1.6, either way, where the mark was 1.5. The worst three are off by 2.5 to 3, and the conductivity itself typically by 22%. Of 21 pairs of their samples that differ clearly, 15 are in the right order. A twelfth impurity gave no result. No oxide is in that check. It's much worse for dopants that give free carriers. For five in Si, 3C-SiC and GaN, the measured added resistivity is typically four times r²SCAN's, and can be far more, probably because the carriers' own scattering is left out. So these values aren't those of a crystal with that many free carriers. The change in the force constants is cut off beyond the nearest atoms, in every method alike. Against r²SCAN's own forces for a frozen sound wave, on ten dopants, that put the bonds' part of the scattering off by about 10% in the middle of the acoustic band, and by a typical factor of 1.5 (2.7 at worst) at the lowest frequencies tested, either way. Against published calculations of 12 defects, r²SCAN's added resistivity is within 40% for nine. For three shallow dopants it's about two to four times smaller than theirs, which we haven't explained."}, "results": {"r²SCAN": {"mean_conductivity_at_300_K_without_free_carriers_W_per_m_K": {"pure": 24.6, "1e17 per cm³": 24.6, "1e18 per cm³": 24.5, "1e19 per cm³": 23.1, "1e20 per cm³": 16.9, "1e21 per cm³": 8.22}, "defects_per_cm3_that_lower_it_by": {"a tenth": 1.7e+19, "half": 3.1e+20}, "with_1e20_defects_per_cm3": {"fall_at_300_K_percent": 32, "added_thermal_resistivity_at_300_K_m_K_per_kW": 19, "conductivity_at_300_K_with_part_of_the_scattering_W_per_m_K": {"the change of mass alone": 23.9, "the change of the bonds alone": 16.6}, "other_conductivities_W_per_m_K": {"across c, at 300 K": {"pure": 27.8, "with_defects": 18.2}, "along c, at 300 K": {"pure": 18.2, "with_defects": 14.3}, "at 200 K": {"pure": 43.5, "with_defects": 25.4}, "at 400 K": {"pure": 17.2, "with_defects": 12.8}, "at 600 K": {"pure": 10.6, "with_defects": 8.68}, "with boundaries that limit free paths to 20 nm, at 300 K": {"pure": 5.76, "with_defects": 4.4}, "with boundaries that limit free paths to 100 nm, at 300 K": {"pure": 10.4, "with_defects": 6.9}, "with boundaries that limit free paths to 1000 nm, at 300 K": {"pure": 17.0, "with_defects": 10.6}}, "below_which_half_of_the_heat_is_carried_by_relaxation_times_at_300_K": {"frequency_THz": {"pure": 1.7}, "free_path_nm": {"pure": 180}}, "mean_scattering_rates_of_phonons_at_300_K_per_ns": {"0.5 THz": {"by_the_defects": 0.081, "by_their_mass_alone": 0.0041, "by_their_bonds_alone": 0.078, "in_the_pure_crystal": 1.8}, "1 THz": {"by_the_defects": 1.4, "by_their_mass_alone": 0.064, "by_their_bonds_alone": 1.4, "in_the_pure_crystal": 8.0}, "1.5 THz": {"by_the_defects": 9.0, "by_their_mass_alone": 0.34, "by_their_bonds_alone": 9.5, "in_the_pure_crystal": 21}, "2 THz": {"by_the_defects": 41, "by_their_mass_alone": 0.82, "by_their_bonds_alone": 49, "in_the_pure_crystal": 37}, "3 THz": {"by_the_defects": 91, "by_their_mass_alone": 1.3, "by_their_bonds_alone": 92, "in_the_pure_crystal": 130}, "4 THz": {"by_the_defects": 93, "by_their_mass_alone": 3.6, "by_their_bonds_alone": 96, "in_the_pure_crystal": 170}}}, "lowest_resonance": {"frequency_THz": 2.5}, "the_guest's_neighbours": [{"to": "1 O", "distance_Å": 1.46, "stretching_constant_eV_per_Å2": 11.8}, {"to": "1 O", "distance_Å": 1.51, "stretching_constant_eV_per_Å2": 9.9}, {"to": "2 O", "distance_Å": 1.52, "stretching_constant_eV_per_Å2": 4.6}, {"to": "1 O", "distance_Å": 2.37, "stretching_constant_eV_per_Å2": 2.1}], "Ga's_neighbours_in_the_pure_crystal": [{"to": "3 O", "distance_Å": 1.92, "stretching_constant_eV_per_Å2": 7.7}, {"to": "1 O", "distance_Å": 1.95, "stretching_constant_eV_per_Å2": 5.6}, {"to": "1 O", "distance_Å": 1.97, "stretching_constant_eV_per_Å2": 5.3}], "principal_stiffnesses_against_moving_that_atom_alone_eV_per_Å2": {"B": [20.3, 26.0, 29.8], "Ga in the pure crystal": [17.6, 20.7, 20.7]}}, "HSE06": {"mean_conductivity_at_300_K_without_free_carriers_W_per_m_K": {"pure": 25.5, "1e17 per cm³": 25.5, "1e18 per cm³": 25.3, "1e19 per cm³": 23.7, "1e20 per cm³": 16.9, "1e21 per cm³": 8.15}, "defects_per_cm3_that_lower_it_by": {"a tenth": 1.5e+19, "half": 2.7e+20}, "with_1e20_defects_per_cm3": {"fall_at_300_K_percent": 34, "added_thermal_resistivity_at_300_K_m_K_per_kW": 20, "conductivity_at_300_K_with_part_of_the_scattering_W_per_m_K": {"the change of mass alone": 24.7, "the change of the bonds alone": 16.7}, "other_conductivities_W_per_m_K": {"across c, at 300 K": {"pure": 28.7, "with_defects": 18.1}, "along c, at 300 K": {"pure": 19.1, "with_defects": 14.6}, "at 200 K": {"pure": 44.8, "with_defects": 25.2}, "at 400 K": {"pure": 17.8, "with_defects": 12.9}, "at 600 K": {"pure": 11.0, "with_defects": 8.8}, "with boundaries that limit free paths to 20 nm, at 300 K": {"pure": 5.88, "with_defects": 4.43}, "with boundaries that limit free paths to 100 nm, at 300 K": {"pure": 10.7, "with_defects": 6.87}, "with boundaries that limit free paths to 1000 nm, at 300 K": {"pure": 17.4, "with_defects": 10.4}}, "below_which_half_of_the_heat_is_carried_by_relaxation_times_at_300_K": {"frequency_THz": {"pure": 1.7}, "free_path_nm": {"pure": 180}}, "mean_scattering_rates_of_phonons_at_300_K_per_ns": {"0.5 THz": {"by_the_defects": 0.096, "by_their_mass_alone": 0.0039, "by_their_bonds_alone": 0.093, "in_the_pure_crystal": 1.7}, "1 THz": {"by_the_defects": 1.7, "by_their_mass_alone": 0.06, "by_their_bonds_alone": 1.7, "in_the_pure_crystal": 8.2}, "1.5 THz": {"by_the_defects": 11, "by_their_mass_alone": 0.32, "by_their_bonds_alone": 12, "in_the_pure_crystal": 20}, "2 THz": {"by_the_defects": 50, "by_their_mass_alone": 0.76, "by_their_bonds_alone": 61, "in_the_pure_crystal": 35}, "3 THz": {"by_the_defects": 91, "by_their_mass_alone": 1.0, "by_their_bonds_alone": 93, "in_the_pure_crystal": 120}, "4 THz": {"by_the_defects": 98, "by_their_mass_alone": 3.5, "by_their_bonds_alone": 100, "in_the_pure_crystal": 170}}}, "lowest_resonance": {"frequency_THz": 2.5}, "the_guest's_neighbours": [{"to": "1 O", "distance_Å": 1.46, "stretching_constant_eV_per_Å2": 11.7}, {"to": "1 O", "distance_Å": 1.5, "stretching_constant_eV_per_Å2": 10.7}, {"to": "2 O", "distance_Å": 1.52, "stretching_constant_eV_per_Å2": 5.4}, {"to": "1 O", "distance_Å": 2.35, "stretching_constant_eV_per_Å2": 1.9}], "Ga's_neighbours_in_the_pure_crystal": [{"to": "3 O", "distance_Å": 1.91, "stretching_constant_eV_per_Å2": 7.0}, {"to": "2 O", "distance_Å": 1.96, "stretching_constant_eV_per_Å2": 4.8}], "principal_stiffnesses_against_moving_that_atom_alone_eV_per_Å2": {"B": [21.9, 28.1, 31.7], "Ga in the pure crystal": [17.0, 20.2, 20.2]}}, "PBEsol": {"mean_conductivity_at_300_K_without_free_carriers_W_per_m_K": {"pure": 23.3, "1e17 per cm³": 23.3, "1e18 per cm³": 23.2, "1e19 per cm³": 22.0, "1e20 per cm³": 16.3, "1e21 per cm³": 8.1}, "defects_per_cm3_that_lower_it_by": {"a tenth": 1.9e+19, "half": 3.5e+20}, "with_1e20_defects_per_cm3": {"fall_at_300_K_percent": 30, "added_thermal_resistivity_at_300_K_m_K_per_kW": 18, "conductivity_at_300_K_with_part_of_the_scattering_W_per_m_K": {"the change of mass alone": 22.6, "the change of the bonds alone": 16.1}, "other_conductivities_W_per_m_K": {"across c, at 300 K": {"pure": 26.2, "with_defects": 17.6}, "along c, at 300 K": {"pure": 17.5, "with_defects": 13.9}, "at 200 K": {"pure": 41.0, "with_defects": 24.7}, "at 400 K": {"pure": 16.3, "with_defects": 12.4}, "at 600 K": {"pure": 10.2, "with_defects": 8.43}, "with boundaries that limit free paths to 20 nm, at 300 K": {"pure": 5.48, "with_defects": 4.22}, "with boundaries that limit free paths to 100 nm, at 300 K": {"pure": 9.81, "with_defects": 6.65}, "with boundaries that limit free paths to 1000 nm, at 300 K": {"pure": 16.0, "with_defects": 10.3}}, "below_which_half_of_the_heat_is_carried_by_relaxation_times_at_300_K": {"frequency_THz": {"pure": 1.6}, "free_path_nm": {"pure": 190}}, "mean_scattering_rates_of_phonons_at_300_K_per_ns": {"0.5 THz": {"by_the_defects": 0.083, "by_their_mass_alone": 0.0045, "by_their_bonds_alone": 0.08, "in_the_pure_crystal": 1.9}, "1 THz": {"by_the_defects": 1.4, "by_their_mass_alone": 0.069, "by_their_bonds_alone": 1.4, "in_the_pure_crystal": 8.4}, "1.5 THz": {"by_the_defects": 8.8, "by_their_mass_alone": 0.37, "by_their_bonds_alone": 9.3, "in_the_pure_crystal": 22}, "2 THz": {"by_the_defects": 41, "by_their_mass_alone": 0.85, "by_their_bonds_alone": 49, "in_the_pure_crystal": 40}, "3 THz": {"by_the_defects": 88, "by_their_mass_alone": 1.8, "by_their_bonds_alone": 90, "in_the_pure_crystal": 120}, "4 THz": {"by_the_defects": 90, "by_their_mass_alone": 5.3, "by_their_bonds_alone": 92, "in_the_pure_crystal": 190}}}, "lowest_resonance": {"frequency_THz": 2.4}, "the_guest's_neighbours": [{"to": "1 O", "distance_Å": 1.46, "stretching_constant_eV_per_Å2": 11.5}, {"to": "1 O", "distance_Å": 1.52, "stretching_constant_eV_per_Å2": 9.3}, {"to": "2 O", "distance_Å": 1.52, "stretching_constant_eV_per_Å2": 5.5}, {"to": "1 O", "distance_Å": 2.37, "stretching_constant_eV_per_Å2": 2.2}], "Ga's_neighbours_in_the_pure_crystal": [{"to": "3 O", "distance_Å": 1.91, "stretching_constant_eV_per_Å2": 6.9}, {"to": "1 O", "distance_Å": 1.96, "stretching_constant_eV_per_Å2": 5.1}, {"to": "1 O", "distance_Å": 1.97, "stretching_constant_eV_per_Å2": 4.8}], "principal_stiffnesses_against_moving_that_atom_alone_eV_per_Å2": {"B": [20.5, 25.6, 29.1], "Ga in the pure crystal": [16.3, 19.0, 19.0]}}}, "agreement": "At 300 K, 1e20 of these defects per cm³ lower the mean conductivity by 32% in r²SCAN, 34% in HSE06 and 30% in PBEsol. So the methods agree closely on the added resistivity, whose largest value is 1.09 times the smallest. Beside that of the Ga that it replaces, the guest's mean stiffness is 29% higher in r²SCAN, 43% higher in HSE06 and 38% higher in PBEsol. In every method the change of the bonds alone scatters more than that of mass. The lowest resonance is at 2.5 THz in r²SCAN, 2.5 THz in HSE06 and 2.4 THz in PBEsol.", "structure": {"host": {"cell_in_Å": {"r²SCAN": {"a": 3.317, "c": 25.809}, "HSE06": {"a": 3.313, "c": 25.837}, "PBEsol": {"a": 3.317, "c": 25.791}}, "sites_in_r²SCAN": [["Zn", "3a", 0.0, 0.0, -0.0004], ["In", "3a", 0.0, 0.0, 0.2153], ["Ga", "3a", 0.0, 0.0, 0.4313], ["O", "3a", 0.0, 0.0, 0.0973], ["O", "3a", 0.0, 0.0, 0.3548], ["O", "3a", 0.0, 0.0, 0.507], ["O", "3a", 0.0, 0.0, 0.9232]], "starting_structure": "a calculated one from the Materials Project"}, "the_guest's_place_in_r²SCAN_as_fractions_of_the_cell": [0.888, 0.944, 0.447], "nearby_atoms_in_r²SCAN_in_Å_from_the_guest_with_x_along_a_and_y_in_the_plane_of_a_and_b": [["B", 0.0, 0.0, 0.0], ["O", 0.28, 0.16, 1.42], ["O", 1.07, 0.62, -0.85], ["O", -1.24, 0.8, -0.38], ["O", 0.08, -1.47, -0.38], ["O", 0.6, 0.35, -2.27], ["Ga", -3.03, 0.1, -0.38], ["Ga", -1.42, -2.67, -0.38], ["In", -1.41, 1.11, 2.67], ["In", 0.26, -1.77, 2.67], ["Ga", 1.88, -2.63, -0.38], ["Ga", -1.34, 2.94, -0.38], ["Zn", -1.35, 1.08, -2.88], ["Zn", 0.26, -1.71, -2.88], ["O", -3.04, 0.15, 1.58], ["O", -1.39, -2.71, 1.58], ["In", 1.93, 1.11, 2.66]]}, "notes": {"on all the methods": ["These values are for this defect alone, spread at random, with no clusters or precipitates. The higher concentrations may be far more than the crystal can dissolve.", "A charged defect comes with free carriers or with other defects that balance its charge, and their own scattering is left out, as is any heat that carriers conduct. For a shallow dopant, the free carriers can scatter more than the dopant does.", "The charge's pull on the ions is included only within the supercell. In 16 tests in r²SCAN, carrying it on to 11 Å by Coulomb's law typically raised the added resistivity by about 10% (from −4 to +21%), so it's probably a little low here, unless other charges screen that pull. The rates at the lowest frequencies typically rose by half, and at most nearly threefold, while some others fell. In 56 more tests it moved the lowest resonance by over 10% in about a tenth, and at most by a factor of two.", "In r²SCAN the guest has moved 0.5 Å off the site of the Ga that it replaces, so it isn't a plain substitution.", "Spin–orbit coupling is left out.", "In r²SCAN, the added resistivity at 1e20 per cm³ changes by under 0.1% without the finest mesh of wavevectors, by relaxation times, and by 0.56% if the second neighbours' own force constants come from the strain alone.", "The real material's atoms are disordered, which scatters phonons strongly. This ordered model conducts much better, so a defect lowers its conductivity by a larger share.", "The pure crystal's own force constants and scattering rates were calculated once beforehand, in 1,491 core-hours, which the runs below leave out.", "VASP prints its BRMIX warning once in a charged cell's first, rough run, since that starts from neutral atoms' density. That one is harmless."]}, "run_times": ["r²SCAN relaxation in VASP (63 atoms): 1,114 s on 16 vCPUs (Intel Xeon).", "r²SCAN force constants in VASP, 3 runs (63 atoms): 1,942 to 3,510 s each on 16 vCPUs (AMD EPYC, Intel Xeon).", "the change in the force constants, and the supercell's stability, 5 runs: 1 to 2 s each on 4 vCPUs (AMD EPYC, Intel Xeon).", "r²SCAN relaxation in VASP, 2 runs (175 atoms): 1,230 to 2,346 s each on 32 vCPUs (AMD EPYC, Intel Xeon).", "r²SCAN force constants in VASP, 10 runs (175 atoms): 1,789 to 5,836 s each on 32 vCPUs (AMD EPYC, Intel Xeon).", "the T-matrix, and the Boltzmann equation in phono3py, 3 runs: 257 to 307 s each on 16 vCPUs (AMD EPYC).", "the scattering's phase shifts, for any resonances, 3 runs: 69 to 90 s each on 16 vCPUs (AMD EPYC, Intel Xeon).", "HSE06 relaxation in VASP (63 atoms): 1,309 s on 16 vCPUs (AMD EPYC).", "HSE06 force constants in VASP, 10 runs (63 atoms): 1,575 to 2,766 s each on 16 vCPUs (AMD EPYC, Intel Xeon).", "PBEsol relaxation in VASP (63 atoms): 291 s on 16 vCPUs (Intel Xeon).", "PBEsol force constants in VASP (63 atoms): 2,426 s on 16 vCPUs (AMD EPYC)."]}